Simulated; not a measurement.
{"formula": "LiTl2AgF8", "space_group": "P-1", "property": "electric field gradients and quadrupole couplings", "method": {"name": "r²SCAN", "program": "dft", "known_error": "In our tests on 74 crystals, 83 quadrupole couplings of various elements lay typically 10% from the measured ones, and within 25% four times in five, though small ones can be far off."}, "notes": ["The gradients are for atoms at rest. Vzz is the tensor's principal value of largest size. A coupling is the size of eQVzz/h, for the isotope's tabulated quadrupole moment Q (Stone, IAEA, INDC(NDS)-0833, 2021). A site's number counts its element's sites in the structure's order.", "Spin–orbit coupling is left out, which can move the gradients at and beside Tl. In our tests it moved some heavy elements' by next to nothing, and Bi's in Bi₂Se₃ by over half.", "We haven't compared a gradient at Tl with measurement, so the known error doesn't cover it.", "The remaining notes are on the crystal's structure and ground state.", "r²SCAN puts Cu's and Ag's filled d levels too high, so such a compound's gap is typically 1 to 2 eV too narrow, and can close."], "caution": "Some of these results are doubtful; see the notes after them.", "structure": {"cell": {"a": 4.091, "b": 5.593, "c": 7.231, "alpha": 93.73, "beta": 91.29, "gamma": 91.23}, "sites": [["Li", "1a", 0, 0, 0], ["Tl", "2i", 0.4276, 0.4785, 0.2434], ["Ag", "1b", 0, 0, 0.5], ["F", "2i", 0.077, 0.3635, 0.7457], ["F", "2i", 0.1058, 0.1684, 0.218], ["F", "2i", 0.4002, 0.7306, 0.0162], ["F", "2i", 0.4333, 0.7244, 0.5071]], "relaxed_in": "r²SCAN", "starting_structure": "a calculated one from the Alexandria database"}, "values": {"sites": {"Li": {"Vzz_1e21_V_per_m2": -0.29, "asymmetry": 0.71, "Vzz_axis": "towards a neighbouring F", "isotope": "7Li", "quadrupole_coupling_size_MHz": 0.285, "highest_NQR_line_MHz": 0.154}, "Tl": {"Vzz_1e21_V_per_m2": -11.1, "asymmetry": 0.94}, "Ag": {"Vzz_1e21_V_per_m2": 5.76, "asymmetry": 0.35}, "F1": {"Vzz_1e21_V_per_m2": 11.3, "asymmetry": 0.46}, "F2": {"Vzz_1e21_V_per_m2": 10.3, "asymmetry": 0.48}, "F3": {"Vzz_1e21_V_per_m2": -8.46, "asymmetry": 0.72}, "F4": {"Vzz_1e21_V_per_m2": -7.25, "asymmetry": 0.91}}}, "ground_state": {"method": "r²SCAN", "program": "dft", "energy_above_hull_meV_per_atom": 46, "magnetic_order": "none"}, "notes_on_the_results": {"notes": ["Where the asymmetry is near 1, Vzz's sign and axis say little."]}, "run_times": {"this_property": ["r²SCAN single point with electric field gradients, 2 runs (12 atoms): 25 s (540 k-points) and 47 s (1,200 k-points) on 16 vCPUs (Intel Xeon)."]}}